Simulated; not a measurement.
{"material": "amorphous Lu₀.₇Y₀.₃O₁.₅ on GaN", "family": "amorphous insulators on GaN and silicon carbide", "design": {"channel": "GaN", "host": "Lu", "guest": "Y", "share": 0.3, "nitrogen": 0}, "what": "one cell of amorphous Lu₀.₇Y₀.₃O₁.₅", "formula": "Lu28Y12O60", "method": "Quenched from the melt with the learned potential PET-MAD, which also gave the vibrations, and relaxed with its cell in r²SCAN (our DFT code). The gap with vibrations is from one snapshot, so its difference from the gap at rest is noisy. A gap is at Γ. It passes over one filled level for every 20 anions, and up to as many empty ones that are spread over fewer than ten atoms. The optical permittivity is from r²SCAN in VASP.", "check_against_measurements": {"summary": "Barriers for holes were compared with 18 photoemission values from three groups, mostly of simple oxides on GaN. A change of insulator within one group's values was 0.63 eV off, against 1.03 eV for predicting no change, but among the metal oxides alone it was hardly better than predicting no change. Barriers for electrons failed the same check (1.6 eV off, no better than no change), and oxynitrides, the interface's own dipole and the other properties are unchecked.", "properties": {"barrier for holes": {"bar": "missed, with an error in a change of 0.63 eV, where 0.5 was allowed and predicting no change gives 1.03", "least_change_taken_as_resolved": "0.65 eV"}}, "failed": {"barrier for electrons": "an error in a change of 1.63 eV, against a bar of 0.50 and 1.60 for predicting no change"}}, "known_limit": "Against 12 measured cases on GaN and SiC, ten of this method's conduction edges were within about 0.8 eV, as often high as low. MgO's was about 3 eV too low, and that of an oxide of Al and Ti 1.5 eV too high. So a change in the barrier for electrons between insulators was no better than predicting none.", "caveats": ["By our own rule, a cell is partly crystallised if its cations' strongest Bragg peak is over half a perfect crystal's. Glassy ones have 0.15 to 0.4 of it, and some lie between.", "The hybrid's gaps of these glasses can miss those of real films by about 2 eV either way. Silica's is 9.9 eV against a measured 8.9 (Afanas'ev and Stesmans, 2000), and MgO's barriers on GaN are 2.3 eV for holes and 0.1 for electrons, against a measured 1.2 and 2.8 (Supardan and colleagues, 2019)."], "quench_ps": 15.0, "partly_crystallised": false, "density_g_cm3": 8.002, "optical_permittivity_zz": 3.701, "gap_ev": {"r2scan": 4.124, "hse06": 5.279, "dielectric_dependent_pbe0": 6.2, "dielectric_dependent_pbe0_with_vibrations": 5.981}, "cations": {"Lu": {"anions_around": 5.893, "median_bond_angstrom": 2.226}, "Y": {"anions_around": 6.583, "median_bond_angstrom": 2.29}}, "largest_force_left_ev_angstrom": 0.024, "structure_from_learned_potential": {"lattice_angstrom": [[11.26, 0.0, 0.0], [0.0, 11.26, 0.0], [0.0, 0.0, 11.26]], "sites_fractional": [["O", 0.6096, 0.8039, 0.6184], ["Lu", 0.7941, 0.0722, 0.9853], ["Lu", 0.4379, 0.7367, 0.7788], ["O", 0.5951, 0.6493, 0.8709], ["Lu", 0.175, 0.5207, 0.1738], ["O", 0.8234, 0.031, 0.6056], ["Y", 0.0019, 0.6072, 0.7064], ["Lu", 0.3845, 0.6657, 0.4997], ["O", 0.8378, 0.5221, 0.7609], ["Y", 0.4849, 0.5292, 0.0104], ["Lu", 0.341, 0.2763, 0.9899], ["O", 0.4231, 0.1833, 0.1558], ["O", 0.248, 0.7025, 0.1489], ["O", 0.8119, 0.71, 0.0395], ["O", 0.0545, 0.9398, 0.5918], ["Lu", 0.03, 0.2966, 0.998], ["O", 0.218, 0.3352, 0.8512], ["O", 0.5595, 0.2618, 0.4166], ["Lu", 0.6931, 0.6367, 0.6943], ["O", 0.7128, 0.0344, 0.3727], ["O", 0.8384, 0.2504, 0.346], ["Lu", 0.5785, 0.0678, 0.2141], ["O", 0.265, 0.9522, 0.0898], ["O", 0.953, 0.1307, 0.0769], ["O", 0.0896, 0.1926, 0.5909], ["O", 0.3279, 0.4307, 0.1103], ["O", 0.949, 0.251, 0.8262], ["O", 0.4006, 0.3033, 0.6429], ["O", 0.1805, 0.1902, 0.0536], ["Lu", 0.2011, 0.891, 0.7065], ["Y", 0.9084, 0.5485, 0.0872], ["Y", 0.6745, 0.9535, 0.729], ["O", 0.9861, 0.6781, 0.5233], ["O", 0.8407, 0.7666, 0.7063], ["O", 0.8289, 0.3842, 0.0099], ["O", 0.9426, 0.9926, 0.8734], ["Y", 0.3989, 0.3485, 0.2882], ["O", 0.471, 0.567, 0.6552], ["Lu", 0.5386, 0.2254, 0.7662], ["Y", 0.393, 0.8292, 0.2242], ["O", 0.7445, 0.9078, 0.9016], ["O", 0.5118, 0.9324, 0.0997], ["O", 0.2345, 0.936, 0.3304], ["Lu", 0.7236, 0.1767, 0.5023], ["Lu", 0.3957, 0.98, 0.9512], ["O", 0.4781, 0.3779, 0.8835], ["Y", 0.2482, 0.1006, 0.2185], ["Lu", 0.1458, 0.0547, 0.4681], ["Lu", 0.2402, 0.195, 0.7152], ["O", 0.9973, 0.644, 0.2524], ["Lu", 0.7927, 0.346, 0.8198], ["Y", 0.0947, 0.0129, 0.9933], ["O", 0.6962, 0.1642, 0.8519], ["Lu", 0.1885, 0.7141, 0.9653], ["O", 0.3923, 0.142, 0.8579], ["O", 0.7645, 0.7615, 0.3785], ["Lu", 0.5487, 0.4174, 0.5479], ["Y", 0.6309, 0.7981, 0.0061], ["O", 0.6892, 0.5487, 0.5095], ["O", 0.3393, 0.6053, 0.8901], ["O", 0.4522, 0.5006, 0.4028], ["O", 0.2959, 0.1953, 0.3815], ["Lu", 0.132, 0.5467, 0.4676], ["Lu", 0.9037, 0.854, 0.5263], ["O", 0.2938, 0.8451, 0.869], ["O", 0.1534, 0.0546, 0.8079], ["Lu", 0.0301, 0.3135, 0.3448], ["O", 0.9733, 0.445, 0.4659], ["Lu", 0.861, 0.7972, 0.2103], ["Lu", 0.9063, 0.8109, 0.8945], ["Y", 0.7384, 0.3429, 0.1888], ["Lu", 0.9767, 0.0948, 0.7137], ["Lu", 0.618, 0.8728, 0.44], ["Lu", 0.3265, 0.4647, 0.7562], ["O", 0.2895, 0.0419, 0.6006], ["O", 0.5628, 0.4287, 0.1795], ["O", 0.0819, 0.5529, 0.9996], ["O", 0.0179, 0.39, 0.1706], ["Lu", 0.1234, 0.7955, 0.2711], ["O", 0.0628, 0.131, 0.3104], ["O", 0.3328, 0.7836, 0.6304], ["Lu", 0.8771, 0.0776, 0.258], ["O", 0.9643, 0.9033, 0.3357], ["O", 0.7784, 0.5308, 0.2465], ["O", 0.0744, 0.7527, 0.8093], ["O", 0.0311, 0.8336, 0.0649], ["Lu", 0.8534, 0.5773, 0.4156], ["O", 0.1838, 0.534, 0.6454], ["O", 0.714, 0.1662, 0.1351], ["O", 0.497, 0.7448, 0.3736], ["O", 0.5247, 0.6832, 0.1346], ["Y", 0.4314, 0.115, 0.4909], ["O", 0.2307, 0.685, 0.3893], ["O", 0.1982, 0.4235, 0.3375], ["Y", 0.5934, 0.5906, 0.2939], ["O", 0.5792, 0.0886, 0.6179], ["O", 0.4793, 0.9805, 0.3534], ["O", 0.6784, 0.3196, 0.6559], ["O", 0.7689, 0.9433, 0.1455], ["O", 0.5247, 0.8899, 0.8503]]}, "structure_after_r2scan": {"lattice_angstrom": [[11.34, 0.203, 0.236], [0.203, 11.566, 0.137], [0.236, 0.137, 10.968]], "sites_fractional": [["O", 0.6975, 0.826, 0.5846], ["Lu", 0.7997, 0.0816, 0.9836], ["Lu", 0.4315, 0.7212, 0.7763], ["O", 0.5973, 0.6416, 0.8562], ["Lu", 0.1745, 0.5258, 0.1974], ["O", 0.831, 0.0479, 0.6127], ["Y", 0.0085, 0.6104, 0.7521], ["Lu", 0.3644, 0.6572, 0.4928], ["O", 0.8426, 0.5157, 0.7579], ["Y", 0.4759, 0.5252, 0.0143], ["Lu", 0.3411, 0.2743, 0.9999], ["O", 0.4286, 0.185, 0.1565], ["O", 0.2422, 0.7043, 0.1536], ["O", 0.8114, 0.7141, 0.0361], ["O", 0.0587, 0.9436, 0.5962], ["Lu", 0.0381, 0.2925, 0.9937], ["O", 0.2074, 0.3292, 0.863], ["O", 0.5583, 0.2697, 0.4169], ["Lu", 0.719, 0.641, 0.6942], ["O", 0.6973, 0.0381, 0.3767], ["O", 0.8392, 0.2429, 0.3452], ["Lu", 0.5829, 0.0591, 0.1976], ["O", 0.2768, 0.9553, 0.0859], ["O", 0.9545, 0.1356, 0.0835], ["O", 0.1008, 0.1936, 0.5961], ["O", 0.323, 0.4311, 0.1173], ["O", 0.9483, 0.2476, 0.8286], ["O", 0.398, 0.3132, 0.6498], ["O", 0.1835, 0.1855, 0.0656], ["Lu", 0.2087, 0.8948, 0.7086], ["Y", 0.9029, 0.5449, 0.0834], ["Y", 0.678, 0.9645, 0.7236], ["O", 0.9676, 0.6698, 0.5295], ["O", 0.8589, 0.7561, 0.7373], ["O", 0.8294, 0.3846, 0.0129], ["O", 0.9514, 0.0006, 0.881], ["Y", 0.4004, 0.3476, 0.2961], ["O", 0.4461, 0.5641, 0.6516], ["Lu", 0.5399, 0.2343, 0.7691], ["Y", 0.3905, 0.8294, 0.2126], ["O", 0.744, 0.9217, 0.902], ["O", 0.5188, 0.9275, 0.0821], ["O", 0.2286, 0.923, 0.332], ["Lu", 0.7215, 0.1825, 0.5045], ["Lu", 0.4019, 0.9738, 0.9342], ["O", 0.4682, 0.379, 0.8879], ["Y", 0.2621, 0.0934, 0.2224], ["Lu", 0.1569, 0.0586, 0.4737], ["Lu", 0.2475, 0.1944, 0.7184], ["O", 0.9892, 0.6418, 0.2446], ["Lu", 0.7941, 0.3458, 0.8204], ["Y", 0.1, 0.0162, 0.0041], ["O", 0.6963, 0.1779, 0.8563], ["Lu", 0.1842, 0.7183, 0.9676], ["O", 0.3973, 0.1442, 0.8622], ["O", 0.7317, 0.7382, 0.3247], ["Lu", 0.5467, 0.4272, 0.5503], ["Y", 0.6322, 0.7885, 0.9865], ["O", 0.6837, 0.5593, 0.5158], ["O", 0.3309, 0.6013, 0.8951], ["O", 0.4504, 0.5028, 0.399], ["O", 0.3016, 0.1879, 0.3856], ["Lu", 0.1085, 0.5293, 0.4882], ["Lu", 0.9065, 0.8523, 0.55], ["O", 0.3009, 0.8373, 0.8716], ["O", 0.1655, 0.0542, 0.8161], ["Lu", 0.0272, 0.309, 0.3333], ["O", 0.9582, 0.437, 0.4511], ["Lu", 0.8628, 0.802, 0.1992], ["Lu", 0.9147, 0.8259, 0.9043], ["Y", 0.7269, 0.3388, 0.1933], ["Lu", 0.9818, 0.0989, 0.7147], ["Lu", 0.623, 0.8627, 0.4152], ["Lu", 0.3171, 0.4603, 0.7646], ["O", 0.3023, 0.0436, 0.6025], ["O", 0.5577, 0.4337, 0.1758], ["O", 0.0521, 0.5831, 0.9531], ["O", 0.0354, 0.402, 0.1563], ["Lu", 0.1148, 0.7899, 0.2864], ["O", 0.066, 0.1252, 0.3159], ["O", 0.34, 0.7854, 0.6232], ["Lu", 0.8782, 0.0735, 0.2654], ["O", 0.9458, 0.891, 0.3494], ["O", 0.7755, 0.5129, 0.2467], ["O", 0.0847, 0.777, 0.807], ["O", 0.0344, 0.8411, 0.075], ["Lu", 0.8476, 0.5795, 0.4081], ["O", 0.1714, 0.5312, 0.6627], ["O", 0.7103, 0.1714, 0.1331], ["O", 0.4837, 0.744, 0.3736], ["O", 0.5176, 0.684, 0.1219], ["Y", 0.4456, 0.1091, 0.4841], ["O", 0.2062, 0.6571, 0.3922], ["O", 0.1926, 0.4144, 0.3499], ["Y", 0.5922, 0.5962, 0.286], ["O", 0.5771, 0.0998, 0.6273], ["O", 0.4726, 0.9778, 0.3375], ["O", 0.678, 0.3231, 0.651], ["O", 0.7754, 0.9559, 0.1472], ["O", 0.5302, 0.8733, 0.8244]]}, "run_times": ["r²SCAN and HSE06 on the channel's crystal in our DFT code (4 atoms): 11 s on 16 vCPUs (Intel Xeon).", "melt, quench and vibrations of the glass with PET-MAD, 6 runs (100 atoms): 1,653 to 2,223 s each on 4 vCPUs (AMD EPYC).", "r²SCAN relaxation of the glass in our DFT code, 6 runs (100 atoms): 306 to 898 s each on 16 vCPUs (AMD EPYC, Intel Xeon).", "levels of the glass in our DFT code, once with HSE06 and twice with dielectric-dependent PBE0, 6 runs (100 atoms): 467 to 978 s each on 16 vCPUs (AMD EPYC, Intel Xeon).", "melt and quench of the insulator on the channel with PET-MAD, 10 runs (277 atoms): 701 to 1,663 s each on 16 vCPUs (AMD EPYC, Intel Xeon).", "r²SCAN relaxation of the stack in our DFT code, 10 runs (367 atoms): 334 to 920 s each on 16 vCPUs (AMD EPYC, Intel Xeon)."]}